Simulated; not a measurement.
{"step": "Al(C2H5)2* + TiCl4* → Al(C2H5)2Cl* + TiCl3*", "face": "γ-TiAl(110)", "about": "Part of a network of reactions for the thermal atomic layer deposition of TiAl on itself. The slab was cut from the crystal at rev-vdW-DF2's lattice (a = 2.808, c = 4.064 Å), and is 8.4 Å thick, with its lowest 57% of atoms held and Al outermost. Its indices are those of the usual four-atom cell, whose a is √2 times that one. In rev-vdW-DF2 it had the lowest surface energy, by only 1 to 3%, of 8 endings of 5 low-index faces that aren't polar, each in its smallest cell, at chemical potentials midway between those of the film's equilibria with its two neighbouring solids. In rev-vdW-DF2's tests of this slab with Cl, CO and an adatom, a finer k-mesh than the energies' moved an energy of adsorption by up to 0.02 eV (1.3%), a wider cell (where the site was the same) by 0.02 eV (1.4%), and more held layers by 0.09 eV (6.0%), where the percentages are of those energies' mean size. The film is taken to be this form of the crystal, though it may grow in another, or be amorphous. The clean slab has no moment in rev-vdW-DF2, but r²SCAN+rVV10 has a magnetic state that is 5 meV an atom lower, which isn't used.", "method": "Plane-wave PAW DFT in our DFT code. rev-vdW-DF2 made the structures and vibrations, from starts that learned potentials proposed, and r²SCAN+rVV10, optB88-vdW and RPBE are single points on those structures. optB88-vdW is close kin to rev-vdW-DF2, so their agreement shows little, and RPBE has no dispersion, so it binds large fragments too weakly. A star marks what is adsorbed. Each fragment is alone in its cell on a clean face, where a film that grows is crowded and rough. Energies are electronic, with no zero-point energy unless they say so. The slab is Al64Ti48, with its lowest 64 atoms held, in a cell of 1.83 nm² by 27.5 Å, with a dipole correction. Its k-mesh is 2×2 shifted for structures and 2×2 shifted for energies, which are extrapolated from a Gaussian smearing of 0.2 eV. Each energy had a search for lower electronic states. rev-vdW-DF2's also tested for a magnet, and the other methods have spin only where it found one. Wavenumbers are with the slab held still, so by the reduced mass the stretch of a bond to one of its atoms is too low, by up to about half where that atom is much the lighter. Reactants and products are each at their lowest found, and apart, from runs that aren't among those timed here. For a metal complex that any cycle doses, a whole silane, H2, O2, O3 and N2O, that is only among the forms in which it lands from the gas. Atoms count as bonded within 1.22 times the sum of their covalent radii plus 0.1 Å, and hollows of different stacking aren't told apart.", "search": "The learned potential PET-MAD began 18 scans and 40 guesses with the bonds half made, and refined the lowest, which it also tried at 24 other places. Another learned potential climbed from 32 copies of the lowest tops. DFT tried 3 of the lowest paths, and a lower one may exist. Moves between sites and conformers are taken to be faster than the step. One calculator jumped between all these structures, which is the likely cause of any warning on its trajectory's energy.", "known_errors": ["Against 15 barriers of small molecules on Ru, Rh, Ir and NiAl, derived from measurements (three are those of functionals that match molecular beams, one of them RPBE), the mean absolute error was 0.41 eV (46% of the mean size) in rev-vdW-DF2, 0.50 (55%) in r²SCAN+rVV10, 0.35 (39%) in optB88-vdW and 0.16 (18%) in RPBE. On average rev-vdW-DF2 put the 7 from the gas 0.56 eV (77%) too low, the 5 splittings on the surface 0.29 eV (31%) too low and the 3 recombinations 0.28 eV (22%) too high. In rev-vdW-DF2, 29 differences between them of over 0.2 eV (0.87 on average) were 58% off, and 86% had the right sign. So rev-vdW-DF2 missed our pass mark (0.2 eV and 25%, with differences under 50% off and 85% right in sign). RPBE met it. Trends between faces are barely tested. No measured case had a halogen, a precursor or a large ligand, or was on Mo or a silicide.", "In all 26 whole reactions that were checked against tabulated enthalpies (of metal halides, carbonyls and RuO₄), all four methods put the way from the gaseous precursor to the film too far uphill, by a mean 1.6 to 1.9 eV a molecule (47% to 57% of the mean size). Their spread doesn't show this error, and how it's shared among the steps is unknown.", "A random 162 steps were searched again on PET-MAD alone, about three times as hard and from another seed. In rev-vdW-DF2 its top was over 0.1 eV lower (about 14% of a typical barrier) in 24, and that much higher in 11. Only 10 of the lower ones were converged saddles that lead to the products, and those were at most 0.5 eV lower.", "As a test of the program alone, VASP made r²SCAN+rVV10 single points on the same structures for 1099 steps of smaller fragments without spin. Its barriers differed from our DFT code's by a mean 0.004 eV (0.6% of their mean size), and by at most 0.03."], "outcome": "The top is a saddle that was converged on DFT's forces, with a negative curvature along its mode. DFT relaxations from its two sides gave the structures before and after it. Those could stop at 0.05 eV/Å, so either may be a shelf and no true minimum.", "rates": {"about": "By transition-state theory, at kT/h over the highest in free energy of the top and the two sides, with no tunnelling, diffusion or count of equivalent paths. Where two fragments meet, a constant is per site, and is to be multiplied by both coverages. The adsorbate's atoms vibrate harmonically on a rigid slab, with imaginary modes and those under 50 cm⁻¹ raised to that, which understates the entropy of what is loosely bound.", "°C": [200, 300, 400], "backward": {"rev-vdW-DF2_zero_point_change_to_the_top_eV": 0.0, "rev-vdW-DF2_prefactor_over_the_top_at_300_°C_per_s": "2.2e+12", "log10_rate_constant_per_s": {"rev-vdW-DF2": [9.7, 10.2, 10.5], "r²SCAN+rVV10": [9.4, 9.9, 10.3], "optB88-vdW": [9.8, 10.3, 10.6], "RPBE": [8.8, 9.4, 9.8], "range": [1.0, 0.9, 0.8], "range_without_RPBE": [0.4, 0.4, 0.3]}}}, "in_rev-vdW-DF2": {"apart": {"TiCl4*": "Ti to 4 Al and 1 Ti; Cl to 1 Al (×4)", "Al(C2H5)2Cl*": "Al to 4 Al and 1 Ti; C to 1 Al; Cl to 1 Al", "TiCl3*": "Ti to 4 Al and 1 Ti; Cl to 1 Al (×3)"}, "along_the_path": {"before": {"eV_against_the_top_on_the_structures_mesh": -0.59, "parting_Ti16–Cl20_Å": 2.44, "forming_Al1–Cl20_Å": 4.67, "bonded": "Al to 3 Al and 1 Ti; C to 1 Al; Ti to 4 Al and 1 Ti; Cl to 1 Al (×4)"}, "top": {"eV_against_the_top_on_the_structures_mesh": 0.0, "parting_Ti16–Cl20_Å": 4.0, "forming_Al1–Cl20_Å": 3.26, "bonded": "Al to 3 Al and 1 Ti; C to 1 Al; Ti to 4 Al and 1 Ti; Cl to 1 Al (×4)"}, "after": {"eV_against_the_top_on_the_structures_mesh": -0.23, "parting_Ti16–Cl20_Å": 4.8, "forming_Al1–Cl20_Å": 2.4, "bonded": "Al to 3 Al and 1 Ti; C to 1 Al; Ti to 4 Al and 1 Ti; Cl to 1 Al (×4)"}}, "at_the_top": {"bonds_to_the_slab_Å": {"Al1–Al(s)": [2.58, 2.86, 2.97], "Al1–Ti(s)": [2.73], "C9–Al(s)": [2.21], "Ti16–Ti(s)": [2.67], "Ti16–Al(s)": [2.83, 2.88, 2.93, 3.04], "Cl17–Al(s)": [2.42], "Cl18–Al(s)": [2.4], "Cl19–Al(s)": [2.46], "Cl20–Al(s)": [2.3]}, "own_bonds_Å": {"Al1–C2": 2.0, "C2–C5": 1.53, "Al1–C9": 2.22, "C9–C12": 1.53, "Ti16–Cl17": 2.39, "Ti16–Cl18": 2.41, "Ti16–Cl19": 2.35}, "bader_charge_e": -2.3, "bader_charges_e": {"Al1": 1.13, "C2": -0.65, "C5": 0.04, "C9": -0.86, "C12": 0.03, "Ti16": 1.15, "Cl17": -0.76, "Cl18": -0.75, "Cl19": -0.73, "Cl20": -0.83}, "work_function_eV": {"clean": 4.27, "with_it": 4.46}, "d_band_centre_of_the_bonded_atoms_when_clean_eV": 1.13, "moment_of_the_cell_μB": 0.2, "largest_move_of_a_slab_atom_Å": 0.19, "wavenumbers_cm-1": "57i 47 53 55 67 79 84 87 95 107 119 126 136 140 150 151 161 179 185 195 224 228 247 265 273 291 326 341 367 505 558 597 873 907 934 941 975 992 1158 1169 1198 1221 1359 1365 1374 1389 1428 1441 1445 1457 2845 2879 2907 2919 2928 2942 2967 2977 2996 3006", "structure_Å": "Al1 0.00 0.00 1.43; C2 -1.24 -0.03 3.00; H3 -2.18 0.38 2.59; H4 -1.45 -1.09 3.22; C5 -0.87 0.72 4.29; H6 0.03 0.31 4.76; H7 -1.68 0.65 5.03; H8 -0.70 1.79 4.10; C9 1.88 0.76 2.35; H10 2.69 1.48 2.11; H11 1.21 1.40 2.94; C12 2.48 -0.35 3.22; H13 3.16 -1.00 2.63; H14 3.05 0.06 4.06; H15 1.71 -1.02 3.63; Ti16 1.85 -6.80 1.49; Cl17 3.80 -5.85 2.48; Cl18 2.27 -8.99 2.42; Cl19 -0.31 -6.80 2.41; Cl20 0.43 -3.14 2.20; Ti(s) -0.33 -0.12 -1.27; Al(s) -0.24 2.41 -0.09; Al(s) -0.44 -2.63 0.13; Al(s) 2.09 0.81 0.15; Ti(s) 1.83 -6.72 -1.19; Al(s) 1.94 -4.17 -0.03; Al(s) 1.76 -9.26 0.09; Al(s) 4.21 -5.76 0.10; Al(s) -0.55 -7.56 0.08"}}, "notes": ["Al(C2H5)2* has no energy, as it relaxed to Al(C2H5)* + C2H5*.", "Whatever has over nine atoms other than H is in a wider cell than the rest. Each energy is taken against its own cell's clean slab."], "doubts": ["Some of these results are doubtful; see the notes after them."], "notes_on_the_results": {"doubts": ["TiCl3* has a moment, but r²SCAN+rVV10 would make the whole slab a magnet. So that method ran without spin, and its energy includes rev-vdW-DF2's change with spin, of -0.01 eV.", "TiCl3* has a moment in RPBE that differs from rev-vdW-DF2's by over 2 μB, so that energy may include the slab's own magnetism.", "The top has a moment, but r²SCAN+rVV10 would make the whole slab a magnet. So that method ran without spin, and its energy includes rev-vdW-DF2's change with spin, of -0.00 eV.", "The top has a moment in RPBE that differs from rev-vdW-DF2's by over 2 μB, so that energy may include the slab's own magnetism.", "The top had the program's warning on its electronic state: unconfirmed state."]}, "run_times": ["a search for a fragment's poses with the learned potential PET-MAD (127 atoms): 1,967 s on 16 vCPUs (Intel Xeon).", "a search for a step's saddles with the learned potential PET-MAD (132 atoms): 2,994 s on 16 vCPUs (Intel Xeon).", "rev-vdW-DF2 search for a saddle and its ends in our DFT code, with the learned potential PET-MAD choosing the steps (132 atoms): 4,750 s on 16 vCPUs (AMD EPYC).", "rev-vdW-DF2 relaxation of a slab in our DFT code (112 atoms): 58 s on 16 vCPUs (AMD EPYC).", "rev-vdW-DF2 single point on a slab in our DFT code, with a search for lower electronic states, 4 runs (112 to 132 atoms): 32 to 584 s each on 16 vCPUs (AMD EPYC).", "r²SCAN+rVV10 single point on a slab in our DFT code, with a search for lower electronic states, 2 runs (112 to 132 atoms): 96 to 165 s each on 16 vCPUs (AMD EPYC).", "optB88-vdW single point on a slab in our DFT code, with a search for lower electronic states, 2 runs (112 to 132 atoms): 53 to 1,068 s each on 16 vCPUs (AMD EPYC).", "RPBE single point on a slab in our DFT code, with a search for lower electronic states, 2 runs (112 to 132 atoms): 35 to 740 s each on 16 vCPUs (AMD EPYC).", "searches for saddles and their ends with a learned potential, and not DFT (132 atoms): 37 s on one shared H100.", "rev-vdW-DF2 force constants of an adsorbate by finite differences in our DFT code, 4 runs (132 atoms): 1,355 to 2,544 s each on 16 vCPUs (AMD EPYC)."]}